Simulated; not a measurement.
{"fragment": "RhCl(CO)", "formula": "RhCOCl", "covered_by": "N*, 6 in the cell, or 6.0 a nm²", "face": "Rh(111)", "about": "Part of a network of reactions for the thermal atomic layer deposition of Rh on itself. The slab was cut from the crystal at rev-vdW-DF2's lattice (a = 3.811 Å), and is 6.6 Å thick, with its lowest 50% of atoms held. In rev-vdW-DF2's tests of this slab with Cl, CO and an adatom, a finer k-mesh than the energies' moved an energy of adsorption by up to 0.01 eV (0.6%), a wider cell (where the site was the same) by 0.04 eV (2.1%), and more held layers by 0.06 eV (3.0%), where the percentages are of those energies' mean size. The clean slab has no moment in rev-vdW-DF2, but r²SCAN+rVV10 has a magnetic state that is 3 meV an atom lower, which isn't used.", "method": "Plane-wave PAW DFT in our DFT code. rev-vdW-DF2 made the structures and vibrations, from starts that learned potentials proposed, and r²SCAN+rVV10, optB88-vdW and RPBE are single points on those structures. optB88-vdW is close kin to rev-vdW-DF2, so their agreement shows little. RPBE has no dispersion, so it binds large fragments too weakly, to the slab and to each other. A star marks what is adsorbed. Energies are electronic, with no zero-point energy unless they say so. PET-MAD ran with D3 dispersion. The slab is Rh64, with its lowest 32 atoms held, in a cell of 1.01 nm² by 25 Å, with a dipole correction. Its k-mesh is 2×2 shifted for structures and 3×3 shifted for energies, which are extrapolated from a Gaussian smearing of 0.2 eV. Each energy had a search for lower electronic states. rev-vdW-DF2's also tested for a magnet, and the other methods have spin only where it found one. In a bond or a structure the slab's atoms are marked (s) and the layer's (l), and z is from the slab's highest atom under the layer alone. Atoms count as bonded within 1.22 times the sum of their covalent radii plus 0.1 Å, and hollows of different stacking aren't told apart. Wavenumbers are with the slab held still, so by the reduced mass the stretch of a bond to one of its atoms is too low, by up to about half where that atom is much the lighter. The layer is held still too, so the stretch of a heavy atom's bond to one of its light atoms can be several times too low. The layer's copies are spectators, and whatever the equation names is added to them. Every structure has that same count, which stay whole on the slab but are arranged anew, and its energy is taken against the layer alone, as its own search arranged it, which needn't be the lowest way. What is added can squeeze the spectators into the rest of a small cell, which can cost more than on a wide face at this coverage. Only a metal atom that is added, bare or in a complex, may bond to spectators, and not if one of its ligands is their like. Any other bond to one counts as another species, and so as another step. Whether such a layer would form, or last at a process's temperature, isn't tested here.", "the_layer_alone_in_rev-vdW-DF2": {"copies_by_their_bonds": {"N to 3 Rh": 6}}, "known_errors": ["Against 9 binding energies of H, O and small molecules on Ru, Rh and Ir, derived from measurements, the mean absolute error was 0.33 eV (29% of the mean size) in rev-vdW-DF2, 0.49 (43%) in r²SCAN+rVV10, 0.33 (29%) in optB88-vdW and 0.29 (25%) in RPBE. In rev-vdW-DF2, all of them were too strong. RPBE's error is mostly that of NH₃ and two alkanes, which it binds too weakly or not at all. In rev-vdW-DF2, 7 differences between them of over 0.2 eV (0.61 on average) were 25% off, and 100% had the right sign. So rev-vdW-DF2 missed our pass mark (0.2 eV and 25%, with differences under 50% off and 85% right in sign). Trends between faces are barely tested. No measured case had a halogen, a precursor or a large ligand, or was on Mo or a compound.", "In all 26 whole reactions that were checked against tabulated enthalpies (of metal halides, carbonyls and RuO₄), all four methods put the way from the gaseous precursor to the film too far uphill, by a mean 1.6 to 1.9 eV a molecule (47% to 57% of the mean size). Their spread doesn't show this error, and how it's shared among the steps is unknown.", "That check is of clean faces. Among spectators only two values were checked, water's binding among O on Ru and CO's barrier to burning among O on Rh (with 0.44 of a layer, against the measured 0.5), and the mean absolute error was 0.18 eV (20% of the mean size) in rev-vdW-DF2, 0.33 (37%) in r²SCAN+rVV10, 0.18 (21%) in optB88-vdW and 0.27 (30%) in RPBE. These are too few for a pass.", "A lower arrangement may exist. A fragment that is no step's reactant has seldom had such a start.", "Of 161 random states and tops on covered faces, a search twice as long from another seed found one lower by over 0.1 eV for 29 (18%), by 1.12 eV at most, and only a higher one for 25. It found one for 1 of the 2 that had none.", "In 14 random cases with no spin in the narrower cells, VASP's r²SCAN+rVV10 gave the saddles' heights over their two ends within 0.008 eV of this program's on average (1.0% of their mean size), and 0.04 eV at worst."], "search": "The learned potential PET-MAD relaxed 56 starts, and then 32 changes to the lowest. Another learned potential relaxed the lowest again. DFT relaxed 5 of the proposed structures.", "reaction": "Rh(solid) + CH4(g) + H2O(g) + HCl(g) → RhCl(CO)* + 3.5 H2(g)", "its_energy_eV": {"covered": {"rev-vdW-DF2": 1.12, "r²SCAN+rVV10": 1.2, "optB88-vdW": 0.93, "RPBE": 1.82, "range": "0.89 eV, 70% of their mean size (0.27 eV without RPBE)", "signs": "agree"}, "clean": {"rev-vdW-DF2": 0.42, "r²SCAN+rVV10": 0.37, "optB88-vdW": 0.25, "RPBE": 1.13}}, "rise_from_the_clean_face_eV": {"rev-vdW-DF2": 0.7, "r²SCAN+rVV10": 0.83, "optB88-vdW": 0.68, "RPBE": 0.69, "range": "0.15 eV, 21% of their mean size (0.15 eV without RPBE)", "signs": "agree"}, "in_rev-vdW-DF2": {"bonded": "Rh to 2 Rh; Cl to 1 Rh; Rh to a spectator's N", "bonded_on_the_clean_face": "Rh to 3 Rh; C to 1 Rh; Cl to 1 Rh", "bonds_to_the_slab_Å": {"Rh1–Rh(s)": [2.6, 2.81], "Cl4–Rh(s)": [2.39]}, "own_bonds_Å": {"Rh1–C2": 1.87, "C2–O3": 1.15, "Rh1–Cl4": 2.35}, "bader_charge_e": 0.13, "bader_charges_e": {"Rh1": 0.58, "C2": 0.99, "O3": -1.08, "Cl4": -0.37}, "work_function_eV": {"the_layer_alone": 6.04, "with_it": 5.92}, "wavenumbers_cm-1": "38 49 78 98 108 196 211 277 396 421 457 2010", "to_the_nearest_spectators_Å": ["Rh1–N(l) 1.92", "Rh1–N(l) 3.33", "Cl4–N(l) 3.39"], "structure_Å": "Rh1 0.00 0.00 2.08; C2 0.14 -1.15 3.55; O3 0.27 -1.93 4.39; Cl4 -2.24 0.73 2.22; Rh(s) 0.44 0.92 -0.31; Rh(s) -0.90 -1.43 -0.16; Rh(s) -2.22 0.85 -0.17; N(l) 1.60 0.02 1.03; N(l) -0.81 -3.01 0.91; N(l) -4.93 -0.84 0.88"}, "run_times": ["a search for a fragment's layers with the learned potential PET-MAD (84 atoms): 974 s on 16 vCPUs (AMD EPYC).", "anneals by molecular dynamics, and relaxations with a learned potential, and not DFT (70 atoms): 98 s on one shared H100.", "relaxations with a learned potential, and not DFT, 2 runs (70 to 74 atoms): 1 s each on one shared H100.", "rev-vdW-DF2 relaxation of a slab in our DFT code, 9 runs (70 to 74 atoms): 39 to 531 s each on 16 vCPUs (AMD EPYC, Intel Xeon).", "rev-vdW-DF2 single point on a slab in our DFT code, with a search for lower electronic states, 4 runs (70 to 74 atoms): 27 to 289 s each on 16 vCPUs (AMD EPYC).", "a search for a fragment's poses with the learned potential PET-MAD (68 atoms): 409 s on 16 vCPUs (AMD EPYC).", "a search for a fragment's poses among spectators with the learned potential PET-MAD (74 atoms): 374 s on 16 vCPUs (Intel Xeon).", "r²SCAN+rVV10 single point on a slab in our DFT code, with a search for lower electronic states, 2 runs (70 to 74 atoms): 279 to 507 s each on 16 vCPUs (Intel Xeon).", "optB88-vdW single point on a slab in our DFT code, with a search for lower electronic states, 2 runs (70 to 74 atoms): 40 to 141 s each on 16 vCPUs (AMD EPYC, Intel Xeon).", "RPBE single point on a slab in our DFT code, with a search for lower electronic states, 2 runs (70 to 74 atoms): 114 to 161 s each on 16 vCPUs (Intel Xeon).", "rev-vdW-DF2 force constants of an adsorbate by finite differences in our DFT code (74 atoms): 632 s on 16 vCPUs (Intel Xeon)."]}